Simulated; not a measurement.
{"material": "amorphous SiO₂/largely crystalline HfO₂ with an oxide layer of 50% In and 50% La, at 10.9×10¹⁴ cations/cm²", "family": "thinner and thicker dipole layers between amorphous silica and largely crystalline hafnia", "design": {"dopant": "In", "codopant": "La", "share": 50, "cations": 12}, "added_cations_1e14_per_cm2": {"In": 5.44, "La": 5.44}, "method": "Learned potentials made this structure. NEP89 quenched the two films, and PET-MAD relaxed them, and then, with every mass set to 25 u, melted the middle of the stack at 5000 K, held it at 3200 K for 4.5 ps, cooled it to 1400 K in 9 ps and then to 100 K, and relaxed it. r²SCAN at 500 eV (PAW, Γ point, dipole correction) then relaxed it for up to 12 steps, towards 0.12 eV/Å. Atoms tagged 0 stayed where the potentials put them, and those tagged 2 moved as one body. The undoped stacks' and crystalline oxides' values were calculated beforehand in the DFT code, with the same PAW files. A threshold shift is the vacuum step of a blank, which is the same stack with a layer of HfO₂, less this stack's. The blank's layer has as many cations as this one. What HSE06 adds to the blank is taken from a blank with eight. No cell was tested for whether bonds still join the silica to the hafnia.", "check_against_measurements": "At this dose the method failed its check. With La, Al and Y, mean shifts from the blank were 0.37 V off, where predicting no shift gives 0.29, though the three came out in the measured order. From the stack with no layer, which wasn't the check's zero, they were 0.20 V off. The measured values were interpolated or scaled from other doses, and the other elements and quantities are unchecked at this one. No measured shift was compared for In. Measured with La alone, in other stacks: −55 mV for each 10¹⁴/cm² (Suarez-Segovia et al., IEEE Electron Device Letters), and −0.35 V from a cap of unknown dose (Sato et al., VLSI Symposium 2008).", "limits": "There is no silicon channel, gate metal or fixed charge, and the layer was put at the interface by hand. The potentials have no explicit long-range electrostatics. PET-MAD's energies favour large dipoles more than r²SCAN's do, so it probably exaggerates differences between layers. The slab's free faces can set its gap. The melt's height is fixed by an assumed volume for each oxide, which the added thickness mostly repeats.", "note": "This is one small glass. Its step scatters from glass to glass by 0.6 to 1.2 V, depending on the layer, so only the mean of many is a prediction. A state's shares are as the DFT code divides it among the atoms, and another division would give other shares.", "zero_of_the_shifts": "The blank only adds HfO₂ to HfO₂, which should shift nothing, yet its vacuum step lies 0.41 ± 0.05 V from that of the stack with no layer, for an unknown cause. So the zero of these shifts is unsure by about that much, and those from the blank were mostly more negative than the measured ones.", "threshold_shift_of_all_cells_V": {"mean": -0.712, "standard_error": 0.066, "cells": 126, "mean_from_the_stack_with_no_layer": -0.309}, "r2SCAN": {"vacuum_step_hafnia_less_silica_eV": -2.111, "slab_gap_eV": 3.561, "highest_filled_state_shares": {"Si": 0.01, "O": 0.93, "Hf": 0.01, "In": 0.01, "La": 0.04}, "lowest_empty_state_shares": {"Si": 0.01, "O": 0.57, "Hf": 0.07, "In": 0.26, "La": 0.09}, "threshold_shift_V": 0.349, "largest_force_left_eV_per_angstrom": 0.997, "dopants": {"In": {"effective_coordination_number": 5.02, "oxygen_bond_angstrom": 2.152, "share_of_its_oxygens_on_Si": 0.2, "share_of_its_oxygens_on_Hf": 0.68}, "La": {"effective_coordination_number": 5.78, "oxygen_bond_angstrom": 2.451, "share_of_its_oxygens_on_Si": 0.42, "share_of_its_oxygens_on_Hf": 0.68}}, "Si_O_Si_bridges": 41, "oxygens_on_one_Si": 14, "O_O_bonds": 0}, "structure_from_the_learned_potentials": {"cell_angstrom": [10.5, 10.5, 31.0], "elements": "Si O O Si O O O O O O O O O O Si O O O O Si O Si O Si O O O Si O O Si O Si Si O O O O O Si O O Si Si Si Si Si O O O O O O Si Si O O O Si Si Si Si O O O O O O Si Si O O O O Hf O O Hf Hf O O Hf O O O O O Hf Hf O O Hf Hf O O Hf O O O O O Hf O O O Hf Hf Hf O O Hf O O O Hf O O O O O O O O Hf O Hf Hf Hf Hf O O O O O O O O Hf Hf Hf Hf O O O In In In O In La O In O O O O La O O O La O O In O O O O O La O La La O", "tags": "100111110011010010000000101011011001100100010100000110010011110011111001221221222221111112221121211121212221121212221122112211212111221212221111111111111111111111111111111111", "positions_angstrom": [[5.645, 5.561, 10.14], [6.033, 1.217, 6.523], [3.886, 8.082, 8.839], [4.094, 5.74, 12.76], [3.289, 0.042, 12.173], [9.451, 7.209, 10.202], [9.549, 1.3, 10.321], [6.599, 4.406, 10.712], [4.447, 2.524, 8.25], [1.002, 2.716, 5.486], [0.898, 1.123, 12.054], [7.003, 1.866, 10.485], [8.086, 0.843, 8.209], [10.371, 9.492, 10.796], [3.244, 1.565, 8.779], [6.092, 9.52, 8.055], [1.52, 7.522, 9.952], [9.304, 9.105, 8.258], [6.905, 5.936, 6.252], [1.547, 9.244, 6.09], [5.449, 5.414, 8.502], [9.769, 4.477, 8.719], [0.288, 3.91, 7.619], [2.596, 6.413, 6.213], [5.252, 6.258, 16.755], [10.462, 9.365, 5.811], [7.83, 9.22, 10.305], [6.982, 0.121, 7.225], [6.767, 8.689, 12.607], [4.325, 5.473, 11.163], [2.14, 1.703, 6.101], [3.605, 7.267, 13.07], [6.615, 8.467, 11.037], [4.805, 9.402, 9.026], [7.857, 9.764, 6.157], [8.73, 3.303, 9.095], [2.779, 4.933, 13.521], [8.753, 5.523, 8.029], [1.642, 5.239, 5.615], [2.466, 1.34, 11.789], [5.622, 3.816, 6.351], [9.032, 7.354, 6.194], [8.516, 5.862, 6.465], [9.774, 7.261, 16.332], [4.952, 2.414, 6.699], [10.071, 0.401, 11.529], [9.152, 8.893, 6.623], [4.192, 6.049, 6.194], [2.104, 0.169, 5.549], [2.278, 7.878, 5.508], [9.487, 4.816, 5.604], [2.779, 1.876, 10.28], [9.121, 0.352, 12.829], [5.515, 5.344, 6.866], [2.284, 7.912, 8.59], [5.331, 9.419, 10.573], [2.138, 6.531, 7.768], [2.01, 1.713, 7.737], [8.298, 1.816, 9.489], [9.286, 8.755, 9.828], [0.377, 6.546, 10.642], [6.819, 3.07, 11.612], [3.814, 0.082, 8.617], [1.738, 9.137, 7.694], [0.176, 5.071, 9.938], [8.196, 7.587, 16.072], [6.342, 6.999, 10.434], [5.606, 2.653, 12.596], [2.372, 3.383, 14.079], [0.465, 4.179, 6.029], [3.65, 2.209, 5.752], [5.712, 9.248, 14.962], [7.289, 10.078, 25.447], [2.041, 3.066, 25.465], [7.414, 8.465, 21.272], [2.041, 10.071, 25.452], [4.484, 6.563, 25.514], [2.4, 8.211, 21.454], [5.913, 3.067, 23.973], [9.728, 3.07, 25.511], [7.288, 3.074, 25.441], [0.668, 10.072, 23.981], [9.73, 6.574, 25.504], [0.918, 9.968, 18.355], [0.879, 6.505, 21.836], [3.323, 9.981, 21.053], [3.425, 1.559, 19.363], [8.952, 2.144, 14.065], [7.399, 4.727, 21.326], [2.041, 6.574, 25.463], [4.484, 3.061, 25.508], [0.67, 3.073, 23.99], [2.254, 4.859, 21.457], [8.57, 2.85, 21.26], [10.054, 4.821, 23.695], [2.101, 8.736, 17.239], [2.077, 8.319, 23.501], [8.619, 10.266, 21.303], [6.121, 10.044, 21.816], [9.503, 0.829, 15.535], [7.325, 8.321, 23.496], [0.099, 6.556, 19.607], [10.052, 8.323, 23.689], [9.099, 5.217, 20.325], [2.08, 4.824, 23.508], [8.583, 8.322, 25.078], [3.333, 1.314, 25.086], [7.286, 1.268, 21.436], [3.37, 6.487, 21.0], [7.327, 4.829, 23.492], [2.242, 1.325, 21.203], [4.484, 10.064, 25.511], [9.248, 3.03, 18.291], [9.73, 10.072, 25.504], [8.58, 1.322, 25.075], [7.324, 1.322, 23.489], [0.15, 8.601, 16.31], [1.363, 2.403, 17.225], [10.052, 1.325, 23.691], [4.797, 1.315, 23.689], [2.709, 7.707, 15.543], [6.29, 1.525, 19.686], [4.802, 4.818, 23.698], [3.333, 8.313, 25.087], [6.354, 4.713, 19.6], [3.322, 2.092, 17.286], [8.58, 4.821, 25.078], [10.237, 9.883, 20.075], [5.914, 10.067, 23.978], [3.36, 3.163, 21.368], [8.406, 3.526, 15.473], [8.803, 0.327, 18.552], [2.077, 1.326, 23.501], [4.801, 8.315, 23.696], [3.719, 4.002, 18.287], [7.29, 6.573, 25.457], [6.119, 3.096, 21.86], [0.671, 6.572, 23.986], [5.919, 6.568, 23.983], [3.336, 4.815, 25.091], [10.154, 3.263, 20.156], [6.697, 6.594, 21.778], [7.134, 1.298, 14.384], [1.095, 4.71, 19.759], [10.426, 0.894, 17.321], [4.787, 7.436, 15.007], [3.532, 6.03, 18.037], [9.546, 6.356, 17.751], [1.615, 6.86, 13.932], [8.033, 9.491, 14.649], [1.542, 6.664, 17.955], [4.876, 3.194, 19.9], [6.454, 8.371, 19.522], [0.797, 3.31, 14.442], [3.4, 3.028, 15.33], [3.688, 8.13, 18.377], [6.002, 3.435, 14.92], [2.851, 2.512, 12.826], [8.145, 3.218, 12.544], [9.113, 8.01, 20.124], [7.082, 6.624, 18.178], [0.876, 3.146, 21.883], [1.124, 8.264, 19.982], [7.489, 1.894, 17.963], [0.615, 6.517, 12.215], [5.658, 2.189, 17.036], [5.338, 5.533, 13.796], [0.896, 10.074, 21.83], [0.565, 1.417, 20.038], [5.322, 0.16, 12.977], [3.245, 0.051, 17.063], [10.431, 4.194, 16.497], [4.744, 10.022, 19.154], [10.49, 6.257, 15.242]]}, "structure_after_r2SCAN": {"cell_angstrom": [10.5, 10.5, 31.0], "elements": "Si O O Si O O O O O O O O O O Si O O O O Si O Si O Si O O O Si O O Si O Si Si O O O O O Si O O Si Si Si Si Si O O O O O O Si Si O O O Si Si Si Si O O O O O O Si Si O O O O Hf O O Hf Hf O O Hf O O O O O Hf Hf O O Hf Hf O O Hf O O O O O Hf O O O Hf Hf Hf O O Hf O O O Hf O O O O O O O O Hf O Hf Hf Hf Hf O O O O O O O O Hf Hf Hf Hf O O O In In In O In La O In O O O O La O O O La O O In O O O O O La O La La O", "tags": "100111110011010010000000101011011001100100010100000110010011110011111001221221222221111112221121211121212221121212221122112211212111221212221111111111111111111111111111111111", "positions_angstrom": [[5.635, 5.569, 10.1], [6.033, 1.217, 6.523], [3.886, 8.082, 8.839], [4.077, 5.939, 12.52], [3.413, 0.324, 12.538], [9.372, 7.209, 10.157], [9.745, 1.364, 10.142], [6.537, 4.367, 10.657], [4.447, 2.524, 8.25], [1.002, 2.716, 5.486], [0.929, 1.024, 12.095], [7.157, 1.844, 10.537], [8.086, 0.843, 8.209], [10.225, 9.503, 10.868], [3.244, 1.565, 8.779], [6.092, 9.52, 8.055], [1.459, 7.579, 9.926], [9.304, 9.105, 8.258], [6.905, 5.936, 6.252], [1.547, 9.244, 6.09], [5.449, 5.414, 8.502], [9.769, 4.477, 8.719], [0.288, 3.91, 7.619], [2.596, 6.413, 6.213], [5.368, 6.335, 16.344], [10.462, 9.365, 5.811], [7.742, 9.213, 10.282], [6.982, 0.121, 7.225], [6.773, 8.688, 12.645], [4.236, 5.475, 10.976], [2.14, 1.703, 6.101], [3.694, 7.496, 12.704], [6.552, 8.469, 11.071], [4.805, 9.402, 9.026], [7.857, 9.764, 6.157], [8.693, 3.337, 9.078], [2.76, 5.239, 13.348], [8.753, 5.523, 8.029], [1.642, 5.239, 5.615], [2.478, 1.429, 11.828], [5.622, 3.816, 6.351], [9.032, 7.354, 6.194], [8.516, 5.862, 6.465], [9.921, 7.288, 15.862], [4.952, 2.414, 6.699], [10.054, 0.5, 11.45], [9.152, 8.893, 6.623], [4.192, 6.049, 6.194], [2.104, 0.169, 5.549], [2.278, 7.878, 5.508], [9.487, 4.816, 5.604], [2.72, 1.743, 10.257], [8.947, 0.711, 12.599], [5.515, 5.344, 6.866], [2.284, 7.912, 8.59], [5.275, 9.42, 10.6], [2.138, 6.531, 7.768], [2.01, 1.713, 7.737], [8.382, 1.823, 9.453], [9.206, 8.76, 9.826], [0.313, 6.592, 10.58], [6.856, 3.079, 11.568], [3.814, 0.082, 8.617], [1.738, 9.137, 7.694], [0.163, 5.087, 9.938], [8.342, 7.543, 15.563], [6.332, 6.983, 10.492], [5.662, 2.608, 12.571], [2.322, 3.679, 13.785], [0.465, 4.179, 6.029], [3.65, 2.209, 5.752], [5.97, 9.403, 15.086], [7.652, 10.162, 24.822], [2.404, 3.151, 24.84], [7.672, 8.59, 20.671], [2.404, 10.156, 24.828], [4.848, 6.648, 24.889], [2.787, 8.306, 20.782], [6.276, 3.151, 23.348], [10.092, 3.155, 24.886], [7.652, 3.158, 24.816], [1.031, 10.156, 23.356], [10.093, 6.658, 24.88], [0.923, 10.068, 17.766], [1.256, 6.585, 21.224], [3.671, 10.058, 20.44], [3.72, 1.615, 18.829], [9.287, 2.455, 13.933], [7.653, 4.831, 20.734], [2.404, 6.658, 24.838], [4.848, 3.146, 24.884], [1.034, 3.157, 23.365], [2.575, 4.856, 20.792], [8.823, 2.966, 20.834], [10.417, 4.906, 23.07], [2.264, 8.924, 16.76], [2.44, 8.404, 22.876], [8.853, 10.466, 20.469], [6.427, 10.173, 21.225], [10.216, 0.961, 14.847], [7.688, 8.405, 22.871], [0.351, 6.635, 19.153], [10.415, 8.407, 23.064], [9.368, 5.297, 19.85], [2.443, 4.908, 22.883], [8.946, 8.406, 24.453], [3.696, 1.398, 24.461], [7.497, 1.42, 20.778], [3.647, 6.495, 20.126], [7.69, 4.914, 22.867], [2.582, 1.384, 20.599], [4.847, 10.148, 24.886], [9.596, 2.974, 17.903], [10.093, 10.156, 24.879], [8.943, 1.406, 24.45], [7.687, 1.407, 22.864], [0.25, 8.662, 15.706], [1.596, 2.532, 16.914], [10.416, 1.409, 23.066], [5.16, 1.399, 23.064], [2.922, 7.936, 15.161], [6.638, 1.688, 18.964], [5.166, 4.902, 23.073], [3.696, 8.398, 24.462], [6.627, 4.823, 19.001], [3.531, 2.253, 16.808], [8.944, 4.906, 24.453], [10.588, 9.91, 19.573], [6.278, 10.152, 23.354], [3.7, 3.223, 20.776], [8.537, 3.553, 15.503], [8.65, 0.242, 17.286], [2.44, 1.411, 22.876], [5.164, 8.4, 23.071], [3.816, 4.159, 17.92], [7.653, 6.657, 24.832], [6.371, 3.194, 21.236], [1.034, 6.657, 23.361], [6.282, 6.652, 23.358], [3.699, 4.899, 24.466], [10.378, 3.295, 19.702], [6.931, 6.7, 21.186], [7.456, 1.438, 14.67], [1.281, 4.742, 19.192], [10.562, 1.172, 16.853], [5.017, 7.634, 14.648], [3.753, 6.224, 17.76], [9.708, 6.532, 17.358], [1.694, 7.123, 13.674], [8.405, 9.806, 14.684], [1.708, 6.627, 17.418], [5.2, 3.269, 19.244], [6.681, 8.474, 18.972], [0.762, 3.533, 14.217], [3.407, 3.312, 14.971], [3.808, 8.342, 17.919], [6.145, 3.755, 14.598], [2.686, 2.921, 12.443], [8.056, 3.443, 12.606], [9.42, 8.092, 19.691], [7.258, 6.707, 17.612], [1.25, 3.202, 21.296], [1.456, 8.342, 19.357], [7.693, 2.038, 16.961], [0.509, 6.626, 12.151], [5.584, 2.43, 16.541], [5.375, 5.734, 13.484], [1.246, 10.059, 21.235], [0.798, 1.427, 19.555], [5.54, 0.241, 13.096], [3.341, 0.182, 16.55], [11.05, 4.506, 16.513], [5.127, 10.18, 18.348], [10.681, 6.22, 14.916]]}, "run_times": ["melt and quench of 2 cells with the learned potential PET-MAD, 64 runs (174 atoms): 2,218 to 4,965 s each on 4 vCPUs (AMD EPYC, Intel Xeon).", "r²SCAN relaxation, 128 runs (174 atoms): 149 to 1,180 s each on 16 vCPUs (AMD EPYC, Intel Xeon).", "HSE06 single point, 4 runs (174 atoms): 470 to 795 s each on 16 vCPUs (AMD EPYC, Intel Xeon)."]}